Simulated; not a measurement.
{"formula": "La6CuSn2", "space_group": "P-62m", "property": "Mössbauer parameters", "of": {"nucleus": "119Sn"}, "method": {"name": "r²SCAN", "program": "dft", "known_error": "In our tests its isomer shifts missed 27 measured ones by 0.12 mm/s on average, and its splittings were typically a quarter off, and too large for tin(II)."}, "notes": ["The parameters are for atoms at rest. Velocities are for the γ ray of 23.87 keV. The splitting has the sign of eQVzz, for the excited level's tabulated quadrupole moment Q of −132 mb (Stone, IAEA, INDC(NDS)-0833, 2021).", "The hyperfine field rests on the calculated magnetic order, leaves out its orbital and dipolar parts, and isn't given as a value. At Sb in Pd₂MnSb it was 15% too large (Phys. Rev. C 13, OSTI 7362589).", "The isomer shift is against CaSnO₃ or SnO₂, from the density at the nucleus by a straight line that is fitted to the measured shifts of 27 sites. How well it ranks similar crystals hasn't been tested.", "Spin–orbit coupling is left out, which can move the gradients at and beside Sn. In our tests it moved some heavy elements' by next to nothing, and Bi's in Bi₂Se₃ by over half.", "The gradients are those of the magnetic state, whose order, uneven filling of the orbitals or slight distortion can give a site a gradient or an asymmetry that the structure's symmetry forbids.", "The remaining notes are on the crystal's structure and ground state.", "r²SCAN can give a metal moments that are too large, or that the real one lacks, and can choose the wrong order."], "structure": {"cell": {"a": 8.422, "c": 4.646}, "sites": [["La", "3f", 0.4376, 0, 0], ["La", "3g", 0.7817, 0, 0.5], ["Cu", "1a", 0, 0, 0], ["Sn", "2d", "1/3", "2/3", 0.5]], "relaxed_in": "r²SCAN", "starting_structure": "a calculated one from the Alexandria database"}, "values": {"sites": {"Sn": {"isomer_shift_mm_per_s": 1.84, "quadrupole_splitting_mm_per_s": 0.19, "Vzz_1e21_V_per_m2": -2.32, "asymmetry": 0.01, "Vzz_axis": "along c", "contact_hyperfine_field_T": null}}}, "ground_state": {"method": "r²SCAN", "program": "dft", "energy_above_hull_meV_per_atom": 10, "magnetic_order": "ferromagnetic"}, "notes_on_the_results": {"notes": ["At Sn the calculation gives a contact hyperfine field of −3.9 T, counted as positive along the crystal's net spin moment.", "By Löwdin's projections, Sn's valence shell holds 1.36 s and 3.14 p electrons, of which the p orbital along the axis of Vzz holds 1.07 electrons, and the two across it 1.03 each on average. These counts move charge from anions to cations, so they compare only between sites with like neighbours, and to about 0.03 electron. In our tests an imbalance of under 0.2 electron followed the gradient poorly. In a few test crystals an s electron was worth about +3.6 mm/s of shift, and a p electron −0.4."]}, "run_times": {"this_property": ["r²SCAN single point with electric field gradients, 2 runs (18 atoms, spin-polarised): 3.8 min (162 k-points) and 6.2 min (336 k-points) on 16 vCPUs (AMD EPYC).", "r²SCAN single point (18 atoms, 198 k-points, spin-polarised): 5.4 min on 16 vCPUs (AMD EPYC).", "Together these used 4.1 vCPU-hours."]}}